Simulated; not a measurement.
{"material": "amorphous AlLaO₃ on 4H-SiC", "family": "amorphous insulators on GaN and silicon carbide", "design": {"channel": "4H-SiC", "host": "La", "guest": "Al", "share": 0.5, "nitrogen": 0}, "what": "one periodic stack of amorphous AlLaO₃ and 4H-SiC(0001), with two interfaces", "formula": "Al20La20C120H24O72Si120", "method": "Quenched from the melt with the learned potential PET-MAD, and partly relaxed in r²SCAN with the channel's inner planes held. The barriers use this stack's line-up, HSE06 edges for the channel, and dielectric-dependent PBE0 edges for the vibrating glass. The channel is two mirrored halves, whose backs are capped with hydrogen and face each other across a gap.", "check_against_measurements": {"summary": "Barriers for holes were compared with 18 photoemission values from three groups, mostly of simple oxides on GaN. A change of insulator within one group's values was 0.63 eV off, against 1.03 eV for predicting no change, but among the metal oxides alone it was hardly better than predicting no change. Barriers for electrons failed the same check (1.6 eV off, no better than no change), and oxynitrides, the interface's own dipole and the other properties are unchecked.", "properties": {"barrier for holes": {"bar": "missed, with an error in a change of 0.63 eV, where 0.5 was allowed and predicting no change gives 1.03", "least_change_taken_as_resolved": "0.65 eV"}}, "failed": {"barrier for electrons": "an error in a change of 1.63 eV, against a bar of 0.50 and 1.60 for predicting no change"}}, "caveats": ["The hybrid's gaps of these glasses can miss those of real films by about 2 eV either way. Silica's is 9.9 eV against a measured 8.9 (Afanas'ev and Stesmans, 2000), and MgO's barriers on GaN are 2.3 eV for holes and 0.1 for electrons, against a measured 1.2 and 2.8 (Supardan and colleagues, 2019)."], "caution": "Some of these results are doubtful; see the notes after them.", "against_photoemission": "This very pair wasn't compared. In the check's Al₂O₃ on 4H-SiC, the insulator's conduction edge over the channel's valence edge is 0.82 eV below one group's measured value, and the barrier for holes is 0.71 eV above one group's measured value. In the check's Al₂Hf₂O₇ on 4H-SiC, the insulator's conduction edge over the channel's valence edge is 0.24 eV below one group's measured value, and the barrier for holes is 1.01 eV above one group's measured value. This design may miss by another amount.", "quench_ps": 13.8, "barriers_ev": {"electrons": 1.087, "holes": 1.925}, "r2scan_gap_at_one_k_point_ev": 2.349, "largest_force_left_ev_angstrom": 0.11, "structure_from_learned_potential": {"lattice_angstrom": [[9.228, 5.328, 0.0], [-9.228, 5.328, 0.0], [0.0, 0.0, 45.876]], "sites_fractional": [["Si", 0.0014, 0.5047, 0.5975], ["Si", 0.1682, 0.8378, 0.5961], ["Si", 0.0015, 0.0032, 0.5943], ["Si", 0.1665, 0.3373, 0.5969], ["Si", 0.3358, 0.6716, 0.5963], ["Si", 0.3318, 0.1662, 0.5981], ["Si", 0.5011, 0.5034, 0.5966], ["Si", 0.6717, 0.837, 0.5976], ["Si", 0.5038, 0.0055, 0.5962], ["Si", 0.6685, 0.3361, 0.5988], ["Si", 0.8383, 0.6692, 0.5994], ["Si", 0.8351, 0.1704, 0.5954], ["C", 0.168, 0.6706, 0.5838], ["C", 0.3346, 0.0026, 0.583], ["C", 0.1681, 0.1709, 0.5834], ["C", 0.3337, 0.5028, 0.583], ["C", 0.5045, 0.8364, 0.5838], ["C", 0.4999, 0.334, 0.585], ["C", 0.6716, 0.6696, 0.5849], ["C", 0.8344, 0.0024, 0.5826], ["C", 0.6697, 0.172, 0.5832], ["C", 0.8345, 0.5032, 0.5843], ["C", 0.0002, 0.8349, 0.5833], ["C", 0.0014, 0.3384, 0.5836], ["Si", 0.1667, 0.6672, 0.5423], ["Si", 0.3334, 0.0005, 0.5422], ["Si", 0.1674, 0.1678, 0.5422], ["Si", 0.3332, 0.5003, 0.5421], ["Si", 0.5009, 0.8336, 0.5424], ["Si", 0.4999, 0.333, 0.543], ["Si", 0.6679, 0.6672, 0.5429], ["Si", 0.833, 0.0, 0.5417], ["Si", 0.6672, 0.168, 0.5423], ["Si", 0.8332, 0.5005, 0.5429], ["Si", 0.9995, 0.8328, 0.5421], ["Si", 0.0002, 0.3346, 0.5423], ["C", 0.1667, 0.5, 0.5289], ["C", 0.3333, 0.8333, 0.5289], ["C", 0.1667, 1.0, 0.5289], ["C", 0.3333, 0.3333, 0.5289], ["C", 0.5, 0.6667, 0.5289], ["C", 0.5, 0.1667, 0.5289], ["C", 0.6667, 0.5, 0.5289], ["C", 0.8333, 0.8333, 0.5289], ["C", 0.6667, 1.0, 0.5289], ["C", 0.8333, 0.3333, 0.5289], ["C", 0.0, 0.6667, 0.5289], ["C", 0.0, 0.1667, 0.5289], ["Si", 0.1667, 0.5, 0.4876], ["Si", 0.3333, 0.8333, 0.4876], ["Si", 0.1667, 1.0, 0.4876], ["Si", 0.3333, 0.3333, 0.4876], ["Si", 0.5, 0.6667, 0.4876], ["Si", 0.5, 0.1667, 0.4876], ["Si", 0.6667, 0.5, 0.4876], ["Si", 0.8333, 0.8333, 0.4876], ["Si", 0.6667, 1.0, 0.4876], ["Si", 0.8333, 0.3333, 0.4876], ["Si", 0.0, 0.6667, 0.4876], ["Si", 0.0, 0.1667, 0.4876], ["C", 0.1667, 0.6667, 0.4738], ["C", 0.3333, 0.0, 0.4738], ["C", 0.1667, 0.1667, 0.4738], ["C", 0.3333, 0.5, 0.4738], ["C", 0.5, 0.8333, 0.4738], ["C", 0.5, 0.3333, 0.4738], ["C", 0.6667, 0.6667, 0.4738], ["C", 0.8333, 0.0, 0.4738], ["C", 0.6667, 0.1667, 0.4738], ["C", 0.8333, 0.5, 0.4738], ["C", 0.0, 0.8333, 0.4738], ["C", 0.0, 0.3333, 0.4738], ["Si", 0.1667, 0.6667, 0.4327], ["Si", 0.3333, 0.0, 0.4327], ["Si", 0.1667, 0.1667, 0.4327], ["Si", 0.3333, 0.5, 0.4327], ["Si", 0.5, 0.8333, 0.4327], ["Si", 0.5, 0.3333, 0.4327], ["Si", 0.6667, 0.6667, 0.4327], ["Si", 0.8333, 0.0, 0.4327], ["Si", 0.6667, 0.1667, 0.4327], ["Si", 0.8333, 0.5, 0.4327], ["Si", 0.0, 0.8333, 0.4327], ["Si", 0.0, 0.3333, 0.4327], ["C", 1.0, 0.5, 0.4191], ["C", 0.1667, 0.8333, 0.4191], ["C", 0.0, 0.0, 0.4191], ["C", 0.1667, 0.3333, 0.4191], ["C", 0.3333, 0.6667, 0.4191], ["C", 0.3333, 0.1667, 0.4191], ["C", 0.5, 0.5, 0.4191], ["C", 0.6667, 0.8333, 0.4191], ["C", 0.5, 1.0, 0.4191], ["C", 0.6667, 0.3333, 0.4191], ["C", 0.8333, 0.6667, 0.4191], ["C", 0.8333, 0.1667, 0.4191], ["Si", 1.0, 0.5, 0.3778], ["Si", 0.1667, 0.8333, 0.3778], ["Si", 0.0, 0.0, 0.3778], ["Si", 0.1667, 0.3333, 0.3778], ["Si", 0.3333, 0.6667, 0.3778], ["Si", 0.3333, 0.1667, 0.3778], ["Si", 0.5, 0.5, 0.3778], ["Si", 0.6667, 0.8333, 0.3778], ["Si", 0.5, 1.0, 0.3778], ["Si", 0.6667, 0.3333, 0.3778], ["Si", 0.8333, 0.6667, 0.3778], ["Si", 0.8333, 0.1667, 0.3778], ["C", 0.1667, 0.6667, 0.3641], ["C", 0.3333, 0.0, 0.3641], ["C", 0.1667, 0.1667, 0.3641], ["C", 0.3333, 0.5, 0.3641], ["C", 0.5, 0.8333, 0.3641], ["C", 0.5, 0.3333, 0.3641], ["C", 0.6667, 0.6667, 0.3641], ["C", 0.8333, 0.0, 0.3641], ["C", 0.6667, 0.1667, 0.3641], ["C", 0.8333, 0.5, 0.3641], ["C", 0.0, 0.8333, 0.3641], ["C", 0.0, 0.3333, 0.3641], ["H", 0.1667, 0.6667, 0.3407], ["H", 0.3333, 0.0, 0.3407], ["H", 0.1667, 0.1667, 0.3407], ["H", 0.3333, 0.5, 0.3407], ["H", 0.5, 0.8333, 0.3407], ["H", 0.5, 0.3333, 0.3407], ["H", 0.6667, 0.6667, 0.3407], ["H", 0.8333, 0.0, 0.3407], ["H", 0.6667, 0.1667, 0.3407], ["H", 0.8333, 0.5, 0.3407], ["H", 0.0, 0.8333, 0.3407], ["H", 0.0, 0.3333, 0.3407], ["Si", 0.9999, 0.5012, 0.9998], ["Si", 0.1629, 0.8317, 0.0002], ["Si", 0.9994, 0.0011, 0.9991], ["Si", 0.1628, 0.3278, 0.9997], ["Si", 0.3308, 0.6627, 0.0005], ["Si", 0.3276, 0.1637, 0.9989], ["Si", 0.5006, 0.501, 0.998], ["Si", 0.664, 0.8349, 0.0006], ["Si", 0.4934, 0.9952, 0.9984], ["Si", 0.6633, 0.3292, 0.0007], ["Si", 0.8292, 0.6673, 0.0006], ["Si", 0.8294, 0.1707, 0.0012], ["C", 0.1651, 0.6659, 0.0138], ["C", 0.3303, 0.9992, 0.013], ["C", 0.1643, 0.1646, 0.014], ["C", 0.332, 0.4962, 0.0124], ["C", 0.4968, 0.832, 0.0135], ["C", 0.4968, 0.3327, 0.0121], ["C", 0.663, 0.6665, 0.0138], ["C", 0.8322, 0.0019, 0.0129], ["C", 0.6592, 0.1618, 0.0141], ["C", 0.8314, 0.4997, 0.0132], ["C", 0.9971, 0.8329, 0.0132], ["C", 1.0, 0.3349, 0.0137], ["Si", 0.1663, 0.6664, 0.055], ["Si", 0.3331, 0.0001, 0.0545], ["Si", 0.1663, 0.1662, 0.0549], ["Si", 0.3334, 0.4992, 0.0545], ["Si", 0.4995, 0.8335, 0.0549], ["Si", 0.4991, 0.3333, 0.0543], ["Si", 0.6656, 0.6663, 0.055], ["Si", 0.8334, 0.0004, 0.0547], ["Si", 0.6646, 0.1652, 0.0551], ["Si", 0.8333, 0.5001, 0.0548], ["Si", 0.9998, 0.8335, 0.0548], ["Si", 0.0004, 0.3339, 0.055], ["C", 0.1667, 0.5, 0.0685], ["C", 0.3333, 0.8333, 0.0685], ["C", 0.1667, 1.0, 0.0685], ["C", 0.3333, 0.3333, 0.0685], ["C", 0.5, 0.6667, 0.0685], ["C", 0.5, 0.1667, 0.0685], ["C", 0.6667, 0.5, 0.0685], ["C", 0.8333, 0.8333, 0.0685], ["C", 0.6667, 1.0, 0.0685], ["C", 0.8333, 0.3333, 0.0685], ["C", 0.0, 0.6667, 0.0685], ["C", 0.0, 0.1667, 0.0685], ["Si", 0.1667, 0.5, 0.1098], ["Si", 0.3333, 0.8333, 0.1098], ["Si", 0.1667, 1.0, 0.1098], ["Si", 0.3333, 0.3333, 0.1098], ["Si", 0.5, 0.6667, 0.1098], ["Si", 0.5, 0.1667, 0.1098], ["Si", 0.6667, 0.5, 0.1098], ["Si", 0.8333, 0.8333, 0.1098], ["Si", 0.6667, 1.0, 0.1098], ["Si", 0.8333, 0.3333, 0.1098], ["Si", 0.0, 0.6667, 0.1098], ["Si", 0.0, 0.1667, 0.1098], ["C", 0.1667, 0.6667, 0.1235], ["C", 0.3333, 0.0, 0.1235], ["C", 0.1667, 0.1667, 0.1235], ["C", 0.3333, 0.5, 0.1235], ["C", 0.5, 0.8333, 0.1235], ["C", 0.5, 0.3333, 0.1235], ["C", 0.6667, 0.6667, 0.1235], ["C", 0.8333, 0.0, 0.1235], ["C", 0.6667, 0.1667, 0.1235], ["C", 0.8333, 0.5, 0.1235], ["C", 0.0, 0.8333, 0.1235], ["C", 0.0, 0.3333, 0.1235], ["Si", 0.1667, 0.6667, 0.1647], ["Si", 0.3333, 0.0, 0.1647], ["Si", 0.1667, 0.1667, 0.1647], ["Si", 0.3333, 0.5, 0.1647], ["Si", 0.5, 0.8333, 0.1647], ["Si", 0.5, 0.3333, 0.1647], ["Si", 0.6667, 0.6667, 0.1647], ["Si", 0.8333, 0.0, 0.1647], ["Si", 0.6667, 0.1667, 0.1647], ["Si", 0.8333, 0.5, 0.1647], ["Si", 0.0, 0.8333, 0.1647], ["Si", 0.0, 0.3333, 0.1647], ["C", 1.0, 0.5, 0.1783], ["C", 0.1667, 0.8333, 0.1783], ["C", 0.0, 0.0, 0.1783], ["C", 0.1667, 0.3333, 0.1783], ["C", 0.3333, 0.6667, 0.1783], ["C", 0.3333, 0.1667, 0.1783], ["C", 0.5, 0.5, 0.1783], ["C", 0.6667, 0.8333, 0.1783], ["C", 0.5, 1.0, 0.1783], ["C", 0.6667, 0.3333, 0.1783], ["C", 0.8333, 0.6667, 0.1783], ["C", 0.8333, 0.1667, 0.1783], ["Si", 1.0, 0.5, 0.2195], ["Si", 0.1667, 0.8333, 0.2195], ["Si", 0.0, 0.0, 0.2195], ["Si", 0.1667, 0.3333, 0.2195], ["Si", 0.3333, 0.6667, 0.2195], ["Si", 0.3333, 0.1667, 0.2195], ["Si", 0.5, 0.5, 0.2195], ["Si", 0.6667, 0.8333, 0.2195], ["Si", 0.5, 1.0, 0.2195], ["Si", 0.6667, 0.3333, 0.2195], ["Si", 0.8333, 0.6667, 0.2195], ["Si", 0.8333, 0.1667, 0.2195], ["C", 0.1667, 0.6667, 0.2333], ["C", 0.3333, 0.0, 0.2333], ["C", 0.1667, 0.1667, 0.2333], ["C", 0.3333, 0.5, 0.2333], ["C", 0.5, 0.8333, 0.2333], ["C", 0.5, 0.3333, 0.2333], ["C", 0.6667, 0.6667, 0.2333], ["C", 0.8333, 0.0, 0.2333], ["C", 0.6667, 0.1667, 0.2333], ["C", 0.8333, 0.5, 0.2333], ["C", 0.0, 0.8333, 0.2333], ["C", 0.0, 0.3333, 0.2333], ["H", 0.1667, 0.6667, 0.2566], ["H", 0.3333, 0.0, 0.2566], ["H", 0.1667, 0.1667, 0.2566], ["H", 0.3333, 0.5, 0.2566], ["H", 0.5, 0.8333, 0.2566], ["H", 0.5, 0.3333, 0.2566], ["H", 0.6667, 0.6667, 0.2566], ["H", 0.8333, 0.0, 0.2566], ["H", 0.6667, 0.1667, 0.2566], ["H", 0.8333, 0.5, 0.2566], ["H", 0.0, 0.8333, 0.2566], ["H", 0.0, 0.3333, 0.2566], ["O", 0.3347, 0.6655, 0.6322], ["La", 0.1489, 0.0906, 0.8728], ["O", 0.5065, 0.0105, 0.6309], ["La", 0.333, 0.6385, 0.7212], ["O", 0.3701, 0.1966, 0.7192], ["Al", 0.1244, 0.8358, 0.7114], ["O", 0.5745, 0.2044, 0.8852], ["O", 0.9572, 0.6999, 0.7284], ["O", 0.911, 0.2992, 0.9175], ["O", 0.3343, 0.8416, 0.7879], ["O", 0.5419, 0.8252, 0.6902], ["O", 0.5647, 0.4179, 0.6846], ["La", 0.6563, 0.3014, 0.7842], ["O", 0.6419, 0.0446, 0.8042], ["O", 0.3043, 0.1414, 0.6333], ["O", 0.6693, 0.3207, 0.9652], ["La", 0.9035, 0.0769, 0.8076], ["La", 0.3811, 0.8796, 0.6673], ["O", 0.363, 0.136, 0.7765], ["O", 0.7, 0.2088, 0.6866], ["O", 0.3247, 0.6629, 0.9648], ["La", 0.1721, 0.9321, 0.7986], ["O", 0.1188, 0.9634, 0.6851], ["O", 0.8714, 0.7772, 0.7828], ["O", 0.5649, 0.4568, 0.798], ["La", 0.1842, 0.7438, 0.8679], ["O", 0.5501, 0.0801, 0.7505], ["O", 0.7622, 0.4002, 0.8263], ["Al", 0.7264, 0.8193, 0.8752], ["O", 0.7343, 0.7485, 0.9118], ["O", 0.8823, 0.8923, 0.8517], ["O", 0.4146, 0.469, 0.7389], ["O", 0.6743, 0.3401, 0.6339], ["La", 0.7048, 0.0069, 0.7203], ["La", 0.1164, 0.1565, 0.7217], ["Al", 0.6675, 0.3425, 0.6717], ["O", 0.4716, 0.9709, 0.9623], ["O", 0.5217, 0.5189, 0.9612], ["O", 0.156, 0.8434, 0.6323], ["La", 0.9711, 0.7211, 0.9238], ["O", 0.1662, 0.823, 0.9643], ["Al", 0.3302, 0.5052, 0.6459], ["La", 0.1739, 0.465, 0.9239], ["O", 0.6655, 0.8313, 0.9644], ["O", 0.2903, 0.9741, 0.8422], ["O", 0.0029, 0.5141, 0.6336], ["O", 0.4907, 0.5168, 0.6319], ["La", 0.8329, 0.3712, 0.8749], ["O", 0.0312, 0.1092, 0.9127], ["Al", 0.1636, 0.1651, 0.9428], ["La", 0.3091, 0.3317, 0.7952], ["La", 0.9507, 0.3283, 0.673], ["O", 0.3129, 0.9017, 0.7192], ["O", 0.1242, 0.7091, 0.6827], ["La", 0.5138, 0.2995, 0.9253], ["O", 0.4131, 0.6223, 0.8004], ["O", 0.8479, 0.4972, 0.684], ["O", 0.3148, 0.1633, 0.9629], ["Al", 0.4962, 0.3806, 0.7204], ["O", 0.2428, 0.7241, 0.9162], ["O", 0.4059, 0.7627, 0.8517], ["O", 0.2905, 0.4359, 0.8422], ["O", 0.6052, 0.6655, 0.8531], ["Al", 0.5156, 0.9415, 0.7771], ["O", 0.9261, 0.6279, 0.869], ["O", 0.6892, 0.9602, 0.8816], ["O", 0.3682, 0.5328, 0.6819], ["O", 0.0111, 0.0124, 0.9635], ["O", 0.1058, 0.4888, 0.8777], ["Al", 0.8348, 0.3571, 0.9458], ["O", 0.8553, 0.6728, 0.6358], ["Al", 0.9127, 0.8372, 0.7453], ["O", 0.1333, 0.1131, 0.8154], ["O", 0.1712, 0.3537, 0.6329], ["Al", 0.0431, 0.3979, 0.7523], ["Al", 0.4339, 0.6231, 0.84], ["O", 0.1157, 0.9502, 0.7429], ["La", 0.7909, 0.6308, 0.8313], ["O", 0.0891, 0.3747, 0.7155], ["Al", 0.3148, 0.8112, 0.9493], ["Al", 0.8518, 0.0153, 0.6475], ["La", 0.6123, 0.6498, 0.7675], ["Al", 0.3778, 0.0652, 0.741], ["O", 0.5421, 0.8237, 0.754], ["O", 0.9947, 0.498, 0.9635], ["O", 0.9006, 0.0789, 0.6828], ["La", 0.8109, 0.0403, 0.9283], ["O", 0.9672, 0.2629, 0.8373], ["O", 0.8796, 0.3981, 0.7475], ["O", 0.1825, 0.5722, 0.7612], ["O", 0.8477, 0.1621, 0.631], ["O", 0.0005, 0.0034, 0.6313], ["La", 0.5334, 0.0161, 0.8538], ["Al", 0.2662, 0.6555, 0.7943], ["Al", 0.6692, 0.6847, 0.9478], ["O", 0.901, 0.0063, 0.7465], ["O", 0.8227, 0.1924, 0.9663], ["Al", 0.841, 0.5123, 0.7253], ["O", 0.0736, 0.2754, 0.7723], ["O", 0.1326, 0.9074, 0.8965], ["La", 0.6401, 0.6684, 0.6761], ["O", 0.664, 0.4482, 0.7394], ["O", 0.7444, 0.7552, 0.7221], ["O", 0.2961, 0.2797, 0.9133], ["O", 0.7893, 0.4608, 0.9193], ["Al", 0.9793, 0.636, 0.6571], ["O", 0.1592, 0.3119, 0.9637], ["Al", 0.1209, 0.431, 0.843], ["O", 0.7008, 0.854, 0.6337], ["O", 0.1364, 0.5778, 0.8214], ["O", 0.8166, 0.6767, 0.9647], ["Al", 0.1493, 0.9963, 0.6486]]}, "structure_after_r2scan": {"lattice_angstrom": [[9.228, 5.328, 0.0], [-9.228, 5.328, 0.0], [0.0, 0.0, 45.876]], "sites_fractional": [["Si", 0.0016, 0.5031, 0.5975], ["Si", 0.1684, 0.8361, 0.5962], ["Si", 0.002, 0.002, 0.5946], ["Si", 0.1666, 0.3356, 0.5972], ["Si", 0.336, 0.6698, 0.5964], ["Si", 0.3318, 0.1649, 0.5984], ["Si", 0.5022, 0.5021, 0.5968], ["Si", 0.6719, 0.8361, 0.5979], ["Si", 0.5036, 0.0049, 0.5968], ["Si", 0.6693, 0.335, 0.599], ["Si", 0.8385, 0.6679, 0.5995], ["Si", 0.8353, 0.1693, 0.5958], ["C", 0.1685, 0.6692, 0.5838], ["C", 0.3348, 0.0016, 0.5832], ["C", 0.1682, 0.1698, 0.5835], ["C", 0.3344, 0.5015, 0.5831], ["C", 0.5044, 0.8358, 0.5841], ["C", 0.5004, 0.3329, 0.5851], ["C", 0.6717, 0.6688, 0.5849], ["C", 0.835, 0.0016, 0.5828], ["C", 0.6698, 0.1705, 0.5834], ["C", 0.8349, 0.5021, 0.5843], ["C", 0.0007, 0.8341, 0.5833], ["C", 0.0017, 0.337, 0.5837], ["Si", 0.1669, 0.6671, 0.5424], ["Si", 0.3335, 0.0004, 0.5424], ["Si", 0.1674, 0.1677, 0.5423], ["Si", 0.3332, 0.4999, 0.5423], ["Si", 0.501, 0.8336, 0.5427], ["Si", 0.4998, 0.3326, 0.5432], ["Si", 0.6681, 0.6671, 0.543], ["Si", 0.8331, 0.9999, 0.5419], ["Si", 0.6672, 0.1678, 0.5425], ["Si", 0.8332, 0.5003, 0.543], ["Si", 0.9995, 0.8327, 0.5422], ["Si", 0.0002, 0.3343, 0.5424], ["C", 0.1667, 0.5, 0.5289], ["C", 0.3333, 0.8333, 0.5289], ["C", 0.1667, 1.0, 0.5289], ["C", 0.3333, 0.3333, 0.5289], ["C", 0.5, 0.6667, 0.5289], ["C", 0.5, 0.1667, 0.5289], ["C", 0.6667, 0.5, 0.5289], ["C", 0.8333, 0.8333, 0.5289], ["C", 0.6667, 1.0, 0.5289], ["C", 0.8333, 0.3333, 0.5289], ["C", 0.0, 0.6667, 0.5289], ["C", 0.0, 0.1667, 0.5289], ["Si", 0.1667, 0.5, 0.4876], ["Si", 0.3333, 0.8333, 0.4876], ["Si", 0.1667, 1.0, 0.4876], ["Si", 0.3333, 0.3333, 0.4876], ["Si", 0.5, 0.6667, 0.4876], ["Si", 0.5, 0.1667, 0.4876], ["Si", 0.6667, 0.5, 0.4876], ["Si", 0.8333, 0.8333, 0.4876], ["Si", 0.6667, 1.0, 0.4876], ["Si", 0.8333, 0.3333, 0.4876], ["Si", 0.0, 0.6667, 0.4876], ["Si", 0.0, 0.1667, 0.4876], ["C", 0.1667, 0.6667, 0.4738], ["C", 0.3333, 0.0, 0.4738], ["C", 0.1667, 0.1667, 0.4738], ["C", 0.3333, 0.5, 0.4738], ["C", 0.5, 0.8333, 0.4738], ["C", 0.5, 0.3333, 0.4738], ["C", 0.6667, 0.6667, 0.4738], ["C", 0.8333, 0.0, 0.4738], ["C", 0.6667, 0.1667, 0.4738], ["C", 0.8333, 0.5, 0.4738], ["C", 0.0, 0.8333, 0.4738], ["C", 0.0, 0.3333, 0.4738], ["Si", 0.1667, 0.6667, 0.4327], ["Si", 0.3333, 0.0, 0.4327], ["Si", 0.1667, 0.1667, 0.4327], ["Si", 0.3333, 0.5, 0.4327], ["Si", 0.5, 0.8333, 0.4327], ["Si", 0.5, 0.3333, 0.4327], ["Si", 0.6667, 0.6667, 0.4327], ["Si", 0.8333, 0.0, 0.4327], ["Si", 0.6667, 0.1667, 0.4327], ["Si", 0.8333, 0.5, 0.4327], ["Si", 0.0, 0.8333, 0.4327], ["Si", 0.0, 0.3333, 0.4327], ["C", 1.0, 0.5, 0.4191], ["C", 0.1667, 0.8333, 0.4191], ["C", 0.0, 0.0, 0.4191], ["C", 0.1667, 0.3333, 0.4191], ["C", 0.3333, 0.6667, 0.4191], ["C", 0.3333, 0.1667, 0.4191], ["C", 0.5, 0.5, 0.4191], ["C", 0.6667, 0.8333, 0.4191], ["C", 0.5, 1.0, 0.4191], ["C", 0.6667, 0.3333, 0.4191], ["C", 0.8333, 0.6667, 0.4191], ["C", 0.8333, 0.1667, 0.4191], ["Si", 1.0, 0.5, 0.3778], ["Si", 0.1667, 0.8333, 0.3778], ["Si", 0.0, 0.0, 0.3778], ["Si", 0.1667, 0.3333, 0.3778], ["Si", 0.3333, 0.6667, 0.3778], ["Si", 0.3333, 0.1667, 0.3778], ["Si", 0.5, 0.5, 0.3778], ["Si", 0.6667, 0.8333, 0.3778], ["Si", 0.5, 1.0, 0.3778], ["Si", 0.6667, 0.3333, 0.3778], ["Si", 0.8333, 0.6667, 0.3778], ["Si", 0.8333, 0.1667, 0.3778], ["C", 0.1667, 0.6667, 0.3641], ["C", 0.3333, 0.0, 0.3641], ["C", 0.1667, 0.1667, 0.3641], ["C", 0.3333, 0.5, 0.3641], ["C", 0.5, 0.8333, 0.3641], ["C", 0.5, 0.3333, 0.3641], ["C", 0.6667, 0.6667, 0.3641], ["C", 0.8333, 0.0, 0.3641], ["C", 0.6667, 0.1667, 0.3641], ["C", 0.8333, 0.5, 0.3641], ["C", 0.0, 0.8333, 0.3641], ["C", 0.0, 0.3333, 0.3641], ["H", 0.1667, 0.6667, 0.3407], ["H", 0.3333, 0.0, 0.3407], ["H", 0.1667, 0.1667, 0.3407], ["H", 0.3333, 0.5, 0.3407], ["H", 0.5, 0.8333, 0.3407], ["H", 0.5, 0.3333, 0.3407], ["H", 0.6667, 0.6667, 0.3407], ["H", 0.8333, 0.0, 0.3407], ["H", 0.6667, 0.1667, 0.3407], ["H", 0.8333, 0.5, 0.3407], ["H", 0.0, 0.8333, 0.3407], ["H", 0.0, 0.3333, 0.3407], ["Si", 0.9996, 0.4992, 0.0001], ["Si", 0.1629, 0.83, 0.0004], ["Si", 0.9998, 0.9998, 0.9996], ["Si", 0.1631, 0.3261, 0.0], ["Si", 0.3309, 0.6613, 0.0008], ["Si", 0.3281, 0.1621, 0.9994], ["Si", 0.5009, 0.4997, 0.9983], ["Si", 0.6645, 0.8329, 0.0007], ["Si", 0.4931, 0.9934, 0.9986], ["Si", 0.6635, 0.3278, 0.001], ["Si", 0.8298, 0.6656, 0.001], ["Si", 0.8286, 0.1677, 0.0014], ["C", 0.165, 0.6643, 0.0141], ["C", 0.3303, 0.9976, 0.0133], ["C", 0.1648, 0.1635, 0.0145], ["C", 0.332, 0.495, 0.0126], ["C", 0.4974, 0.8305, 0.0137], ["C", 0.4972, 0.3314, 0.0124], ["C", 0.6636, 0.6652, 0.0141], ["C", 0.8321, 0.0001, 0.0132], ["C", 0.6591, 0.1603, 0.0144], ["C", 0.8315, 0.4984, 0.0135], ["C", 0.9975, 0.8316, 0.0135], ["C", 0.9997, 0.3328, 0.0138], ["Si", 0.1661, 0.666, 0.0549], ["Si", 0.3331, 0.9998, 0.0545], ["Si", 0.1663, 0.166, 0.055], ["Si", 0.3334, 0.4989, 0.0544], ["Si", 0.4997, 0.8333, 0.0547], ["Si", 0.4992, 0.3331, 0.0543], ["Si", 0.6656, 0.666, 0.055], ["Si", 0.8333, 0.0001, 0.0546], ["Si", 0.6643, 0.1646, 0.055], ["Si", 0.8332, 0.4999, 0.0548], ["Si", 0.9999, 0.8333, 0.0547], ["Si", 0.0004, 0.3335, 0.0548], ["C", 0.1667, 0.5, 0.0685], ["C", 0.3333, 0.8333, 0.0685], ["C", 0.1667, 1.0, 0.0685], ["C", 0.3333, 0.3333, 0.0685], ["C", 0.5, 0.6667, 0.0685], ["C", 0.5, 0.1667, 0.0685], ["C", 0.6667, 0.5, 0.0685], ["C", 0.8333, 0.8333, 0.0685], ["C", 0.6667, 1.0, 0.0685], ["C", 0.8333, 0.3333, 0.0685], ["C", 0.0, 0.6667, 0.0685], ["C", 0.0, 0.1667, 0.0685], ["Si", 0.1667, 0.5, 0.1098], ["Si", 0.3333, 0.8333, 0.1098], ["Si", 0.1667, 1.0, 0.1098], ["Si", 0.3333, 0.3333, 0.1098], ["Si", 0.5, 0.6667, 0.1098], ["Si", 0.5, 0.1667, 0.1098], ["Si", 0.6667, 0.5, 0.1098], ["Si", 0.8333, 0.8333, 0.1098], ["Si", 0.6667, 1.0, 0.1098], ["Si", 0.8333, 0.3333, 0.1098], ["Si", 0.0, 0.6667, 0.1098], ["Si", 0.0, 0.1667, 0.1098], ["C", 0.1667, 0.6667, 0.1235], ["C", 0.3333, 0.0, 0.1235], ["C", 0.1667, 0.1667, 0.1235], ["C", 0.3333, 0.5, 0.1235], ["C", 0.5, 0.8333, 0.1235], ["C", 0.5, 0.3333, 0.1235], ["C", 0.6667, 0.6667, 0.1235], ["C", 0.8333, 0.0, 0.1235], ["C", 0.6667, 0.1667, 0.1235], ["C", 0.8333, 0.5, 0.1235], ["C", 0.0, 0.8333, 0.1235], ["C", 0.0, 0.3333, 0.1235], ["Si", 0.1667, 0.6667, 0.1647], ["Si", 0.3333, 0.0, 0.1647], ["Si", 0.1667, 0.1667, 0.1647], ["Si", 0.3333, 0.5, 0.1647], ["Si", 0.5, 0.8333, 0.1647], ["Si", 0.5, 0.3333, 0.1647], ["Si", 0.6667, 0.6667, 0.1647], ["Si", 0.8333, 0.0, 0.1647], ["Si", 0.6667, 0.1667, 0.1647], ["Si", 0.8333, 0.5, 0.1647], ["Si", 0.0, 0.8333, 0.1647], ["Si", 0.0, 0.3333, 0.1647], ["C", 1.0, 0.5, 0.1783], ["C", 0.1667, 0.8333, 0.1783], ["C", 0.0, 0.0, 0.1783], ["C", 0.1667, 0.3333, 0.1783], ["C", 0.3333, 0.6667, 0.1783], ["C", 0.3333, 0.1667, 0.1783], ["C", 0.5, 0.5, 0.1783], ["C", 0.6667, 0.8333, 0.1783], ["C", 0.5, 1.0, 0.1783], ["C", 0.6667, 0.3333, 0.1783], ["C", 0.8333, 0.6667, 0.1783], ["C", 0.8333, 0.1667, 0.1783], ["Si", 1.0, 0.5, 0.2195], ["Si", 0.1667, 0.8333, 0.2195], ["Si", 0.0, 0.0, 0.2195], ["Si", 0.1667, 0.3333, 0.2195], ["Si", 0.3333, 0.6667, 0.2195], ["Si", 0.3333, 0.1667, 0.2195], ["Si", 0.5, 0.5, 0.2195], ["Si", 0.6667, 0.8333, 0.2195], ["Si", 0.5, 1.0, 0.2195], ["Si", 0.6667, 0.3333, 0.2195], ["Si", 0.8333, 0.6667, 0.2195], ["Si", 0.8333, 0.1667, 0.2195], ["C", 0.1667, 0.6667, 0.2333], ["C", 0.3333, 0.0, 0.2333], ["C", 0.1667, 0.1667, 0.2333], ["C", 0.3333, 0.5, 0.2333], ["C", 0.5, 0.8333, 0.2333], ["C", 0.5, 0.3333, 0.2333], ["C", 0.6667, 0.6667, 0.2333], ["C", 0.8333, 0.0, 0.2333], ["C", 0.6667, 0.1667, 0.2333], ["C", 0.8333, 0.5, 0.2333], ["C", 0.0, 0.8333, 0.2333], ["C", 0.0, 0.3333, 0.2333], ["H", 0.1667, 0.6667, 0.2566], ["H", 0.3333, 0.0, 0.2566], ["H", 0.1667, 0.1667, 0.2566], ["H", 0.3333, 0.5, 0.2566], ["H", 0.5, 0.8333, 0.2566], ["H", 0.5, 0.3333, 0.2566], ["H", 0.6667, 0.6667, 0.2566], ["H", 0.8333, 0.0, 0.2566], ["H", 0.6667, 0.1667, 0.2566], ["H", 0.8333, 0.5, 0.2566], ["H", 0.0, 0.8333, 0.2566], ["H", 0.0, 0.3333, 0.2566], ["O", 0.3358, 0.6617, 0.6324], ["La", 0.1475, 0.0778, 0.8723], ["O", 0.5058, 0.0114, 0.6316], ["La", 0.3419, 0.6363, 0.7218], ["O", 0.3759, 0.1938, 0.7206], ["Al", 0.1309, 0.8307, 0.7111], ["O", 0.5808, 0.1815, 0.887], ["O", 0.9676, 0.6961, 0.7294], ["O", 0.9185, 0.2956, 0.9186], ["O", 0.3452, 0.835, 0.7896], ["O", 0.5499, 0.824, 0.6902], ["O", 0.5699, 0.4141, 0.685], ["La", 0.6641, 0.2941, 0.7838], ["O", 0.6543, 0.0363, 0.8036], ["O", 0.3031, 0.1396, 0.6336], ["O", 0.6707, 0.3187, 0.9656], ["La", 0.9117, 0.0682, 0.8068], ["La", 0.3832, 0.8689, 0.6667], ["O", 0.3733, 0.1294, 0.7775], ["O", 0.7096, 0.2105, 0.6873], ["O", 0.3247, 0.6613, 0.9652], ["La", 0.1809, 0.9271, 0.7989], ["O", 0.1209, 0.9575, 0.6851], ["O", 0.8804, 0.7777, 0.7832], ["O", 0.5746, 0.4517, 0.7981], ["La", 0.1881, 0.7333, 0.868], ["O", 0.5541, 0.0718, 0.7505], ["O", 0.7575, 0.3817, 0.8273], ["Al", 0.733, 0.8114, 0.8753], ["O", 0.7391, 0.745, 0.9124], ["O", 0.8885, 0.8826, 0.8519], ["O", 0.4246, 0.4674, 0.7393], ["O", 0.6773, 0.339, 0.634], ["La", 0.7124, 0.0039, 0.72], ["La", 0.1229, 0.1528, 0.7207], ["Al", 0.6738, 0.341, 0.6717], ["O", 0.4689, 0.9682, 0.9627], ["O", 0.5226, 0.5179, 0.9618], ["O", 0.1549, 0.8384, 0.6326], ["La", 0.9703, 0.7086, 0.924], ["O", 0.165, 0.8192, 0.9646], ["Al", 0.3332, 0.502, 0.6459], ["La", 0.178, 0.4608, 0.9247], ["O", 0.668, 0.8285, 0.9647], ["O", 0.2921, 0.9637, 0.8433], ["O", 0.005, 0.5125, 0.6335], ["O", 0.4926, 0.5134, 0.632], ["La", 0.8388, 0.3581, 0.875], ["O", 0.0354, 0.1029, 0.913], ["Al", 0.1666, 0.161, 0.9431], ["La", 0.3174, 0.3264, 0.7949], ["La", 0.9568, 0.3284, 0.6729], ["O", 0.3188, 0.8949, 0.719], ["O", 0.1278, 0.7048, 0.6824], ["La", 0.5136, 0.2824, 0.925], ["O", 0.4238, 0.617, 0.8013], ["O", 0.8535, 0.4973, 0.6841], ["O", 0.3158, 0.1595, 0.9637], ["Al", 0.5041, 0.377, 0.7208], ["O", 0.2389, 0.7156, 0.9169], ["O", 0.4118, 0.7504, 0.8535], ["O", 0.2986, 0.4259, 0.8427], ["O", 0.6113, 0.6536, 0.8544], ["Al", 0.5235, 0.9344, 0.7769], ["O", 0.9284, 0.6135, 0.869], ["O", 0.6958, 0.9522, 0.8815], ["O", 0.3717, 0.5301, 0.6819], ["O", 0.0118, 0.0118, 0.9641], ["O", 0.1111, 0.4781, 0.8779], ["Al", 0.8355, 0.3504, 0.9462], ["O", 0.8559, 0.6711, 0.6361], ["Al", 0.9226, 0.8349, 0.7453], ["O", 0.144, 0.1081, 0.8161], ["O", 0.1729, 0.3511, 0.6333], ["Al", 0.0517, 0.393, 0.7522], ["Al", 0.441, 0.613, 0.8408], ["O", 0.1273, 0.948, 0.7429], ["La", 0.7941, 0.6174, 0.8314], ["O", 0.0942, 0.3691, 0.7154], ["Al", 0.3133, 0.8081, 0.9493], ["Al", 0.8535, 0.0145, 0.6474], ["La", 0.6228, 0.6456, 0.7676], ["Al", 0.3806, 0.0576, 0.7413], ["O", 0.5494, 0.8166, 0.754], ["O", 0.9931, 0.4941, 0.9639], ["O", 0.9067, 0.0774, 0.6827], ["La", 0.8153, 0.0347, 0.9285], ["O", 0.9751, 0.2503, 0.8382], ["O", 0.8887, 0.3957, 0.7479], ["O", 0.192, 0.5664, 0.7618], ["O", 0.8488, 0.1608, 0.6313], ["O", 0.0011, 0.0008, 0.6316], ["La", 0.5408, 0.0049, 0.8531], ["Al", 0.2756, 0.6478, 0.795], ["Al", 0.6717, 0.6815, 0.9482], ["O", 0.9103, 0.0032, 0.7464], ["O", 0.8196, 0.1852, 0.9665], ["Al", 0.8494, 0.5091, 0.7253], ["O", 0.0828, 0.2705, 0.7722], ["O", 0.1328, 0.8955, 0.8971], ["La", 0.6458, 0.6645, 0.6757], ["O", 0.6726, 0.4449, 0.7396], ["O", 0.7548, 0.751, 0.7215], ["O", 0.3006, 0.2733, 0.914], ["O", 0.788, 0.4482, 0.9191], ["Al", 0.9841, 0.6365, 0.6565], ["O", 0.1609, 0.3083, 0.9642], ["Al", 0.1283, 0.4196, 0.8434], ["O", 0.7017, 0.8532, 0.634], ["O", 0.1444, 0.5664, 0.8217], ["O", 0.8184, 0.6739, 0.9652], ["Al", 0.1501, 0.9926, 0.6486]]}, "definitions": "The barrier for holes is the channel's valence edge less the insulator's, and that for electrons is the insulator's conduction edge less the channel's. By our own rule, the glass's valence edge passes over one filled level for every 20 anions, which in oxides usually puts it 0.2 to 0.7 eV under the highest, and with nitrogen can put it further. Its conduction edge passes over up to as many empty levels that are spread over fewer than ten atoms.", "notes_on_the_results": {"known_limit": "Against 12 measured cases on GaN and SiC, ten of this method's conduction edges were within about 0.8 eV, as often high as low. MgO's was about 3 eV too low, and that of an oxide of Al and Ti 1.5 eV too high. So a change in the barrier for electrons between insulators was no better than predicting none. "}, "run_times": ["r²SCAN and HSE06 on the channel's crystal (8 atoms): 8 s on 16 vCPUs (Intel Xeon).", "melt, quench and vibrations of the glass with PET-MAD, 6 runs (105 atoms): 854 to 948 s each on 4 vCPUs (Intel Xeon).", "r²SCAN relaxation of the glass in the DFT code, 6 runs (105 atoms): 147 to 746 s each on 16 vCPUs (AMD EPYC, Intel Xeon).", "levels of the glass in the DFT code, once with HSE06 and twice with dielectric-dependent PBE0, 6 runs (105 atoms): 318 to 396 s each on 16 vCPUs (AMD EPYC, Intel Xeon).", "melt and quench of the insulator on the channel with PET-MAD, 10 runs (280 atoms): 1,073 to 2,052 s each on 16 vCPUs (AMD EPYC, Intel Xeon).", "r²SCAN relaxation of the stack in the DFT code, 10 runs (376 atoms): 181 to 873 s each on 16 vCPUs (AMD EPYC, Intel Xeon)."]}